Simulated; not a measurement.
{"formula": "Ca2Sn", "space_group": "Pnma", "property": "point defect", "of": {"defect": "interstitial Li"}, "method": {"name": "r²SCAN supercell at one k-point, searched from several starting structures in PBEsol, corrected for its size, and set against HSE06's band edges", "program": "VASP 6.6.1, with our DFT code for the band edges and the permittivity, and pydefect 0.10.1 for the correction"}, "notes": ["Charges from +1 to −1 were calculated, in a supercell of 48 atoms whose images lie 12.4 Å apart. There, at one mean-value k-point, away from Γ, VASP relaxed eight defect structures with PBEsol, and then, with r²SCAN, the best at each charge that the defect held. A relaxation stops, often at its first step in the second functional, once it is predicted to gain under 4 meV more in the first or 8 meV in the second, and that gain is counted. One that runs out of steps may have up to 50 meV left. The size correction (after Kumagai and Oba) uses a static permittivity of 22 to 26 by axis, from our DFT code's perturbation theory with r²SCAN. That functional gives this crystal a direct gap of only 0.31 eV, so the permittivity is a rough one, from a coarse k-mesh that avoids the points of high symmetry.", "Only its likeliest places were calculated, so a lower one may have been missed. Only the nearest neighbours are listed, so longer bonds may be left out."], "caution": "The crystal's structure or ground state is in some doubt; see the notes after the results.", "values": {"host_band_gap_eV": 0.39, "stable_charges": [1, 0], "transition_levels": [{"charges": "+1/0", "above_valence_band_eV": 0.39, "below_conduction_band_eV": 0.01, "kind": "shallow donor"}], "formation_energy_with_fermi_level_at_valence_band_top_eV": {"+1": 0.51, "0": 0.9}, "formation_energy_with_fermi_level_in_mid_gap_eV": 0.71, "growth_for_these_energies": {"favours_the_defect": "most", "chemical_potentials_from_elements_at_0_K_eV": {"Li": -0.02}, "in_equilibrium_with": ["solid Li₂Ca from the Materials Project", "solid Li₂CaSn from the Materials Project"]}}, "structure": {"cell": {"a": 7.926, "b": 5.067, "c": 9.532}, "sites": [["Ca", "4c", 0.0216, 0.25, 0.1839], ["Ca", "4c", 0.1574, 0.25, 0.5715], ["Sn", "4c", 0.2508, 0.25, 0.8921]], "relaxed_in": "r²SCAN", "starting_structure": "a calculated one from the Materials Project"}, "ground_state": {"method": "r²SCAN", "program": "our DFT code", "energy_above_hull_meV_per_atom": 0, "magnetic_order": "none"}, "notes_on_the_results": {"notes": ["Aligned by the mean electrostatic potential, HSE06's valence-band top lies 0.03 eV below r²SCAN's, and its conduction-band bottom 0.04 eV above r²SCAN's, whose gap is 0.32 eV with the supercell's settings. These values leave out spin–orbit coupling, which hardly changes the ground state's gap. Unless it is said below, a deep level stays put while those edges move, so its depth changes by that edge's shift.", "The level (+1/0) is shallow: no deeper state of its electron was found by a search that began in PBEsol, and a hydrogen-like model with a calculated band mass of 0.28 free-electron masses binds it by under 0.01 eV.", "At a charge of +1, it has 2 Sn at 2.65 to 3.06 Å and 4 Ca at 2.78 to 2.99 Å.", "From its element at 0 K, whatever else that would form, it costs 0.02 eV less.", "The remaining notes are on the crystal's structure and ground state.", "In r²SCAN, a gap as narrow as this crystal's is often half the real one, or less."], "on_the_method": {"known_error": "This sort of defect wasn't checked systematically, but donors' levels deeper than 0.1 eV were 0.4 eV from measured ones on average, and anion vacancies' 0.6 eV; formation energies were 0.5 eV off for Schottky and Frenkel pairs, nearly all in halides, and a like calculation of neutral oxygen vacancies was 0.8 eV off."}}, "run_times": {"this_property": ["Our DFT code, r²SCAN single point (12 atoms, 45 k-points): 11 s on 4 vCPUs (AMD EPYC).", "Our DFT code, HSE06 single point with band energies (12 atoms, 54 k-points, bands at 3 k-points): 4.5 min on 16 vCPUs (AMD EPYC).", "Our DFT code, r²SCAN single point with band energies (12 atoms, 54 k-points, bands at 4 k-points): 12 s on 4 vCPUs (AMD EPYC).", "Our DFT code, r²SCAN DFPT permittivity and Born charges with their ground state (12 atoms, 45 k-points): 3.5 min on 16 vCPUs (AMD EPYC).", "Our DFT code, r²SCAN DFPT Γ-point phonons with their ground state (12 atoms, 45 k-points): 17 min on 16 vCPUs (AMD EPYC).", "pydefect, finite-size charge corrections, 8 runs: 2 s each on 4 vCPUs (AMD EPYC), summing to 16 s.", "Its runs, timed or not, include those on the perfect crystal, and any on an element, but not those behind its hull of competing phases."]}}